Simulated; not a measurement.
{"formula": "ZnS", "space_group": "F-43m", "property": "relaxed structure and ground state", "method": {"name": "LAK", "program": "VASP 6.6.1", "in_general": "The crystal is relaxed with density functional theory in VASP, a plane-wave PAW code, using LAK, a meta-GGA functional, with spin. DFT starts from a learned potential's guess (PET-MAD or PET-OMat) where that lies near the starting structure, and from the starting structure too where the guess goes far. A few collinear magnetic orders are tried wherever a moment survives, and the relaxation keeps the starting symmetry unless such an order lowers it. All this is at 0 K, for perfectly ordered crystals, without zero-point energy, spin–orbit coupling, a Hubbard U or long-range dispersion forces. VASP gives the energies, forces and stresses, and our own optimiser moves the atoms and the cell, with the stress corrected for the finite cutoff."}, "values": {"volume_Å3_per_atom": 20.29, "density_g_per_cm3": 3.99, "formation_energy_eV_per_atom": -1.085, "band_gap_eV": 2.99, "least_direct_gap_eV": 2.99, "magnetic_order": "none"}, "structure": {"cell": {"a": 5.455}, "sites": [["Zn", "4a", 0, 0, 0], ["S", "4c", 0.25, 0.25, 0.25]], "relaxed_in": "LAK", "starting_structure": "a measured one from the Crystallography Open Database", "before_relaxation": {"space_group": "F-43m", "cell": {"a": 5.409}, "sites": [["Zn", "4a", 0, 0, 0], ["S", "4c", 0.25, 0.25, 0.25]]}}, "measured": ["Measured at an unlisted temperature: a = 5.409 Å (Skinner, American Mineralogist 46, 1399, 1961; COD 9000107). The relaxed volume is 2.6% larger."], "notes_on_the_results": {"notes": ["Relaxed ZnS: space group F-43m, 2 atoms in the primitive cell, 20.29 Å³ per atom, 3.99 g/cm³", "Neighbours: Zn has 4 S at 2.36 Å [ZnS₄ tetrahedron]. S has 4 Zn at 2.36 Å. The shortest Zn–Zn distance is 3.86 Å.", "Formation energy: −1.085 eV per atom, from hcp Zn (space group P6_3/mmc) and orthorhombic S₈ (space group Fddd).", "Magnetism: no moments survive from a start with parallel spins.", "Band gap (LAK): 2.99 eV, direct, at Γ."]}, "run_times": {"this_calculation": ["VASP, LAK single point, 2 runs (2 atoms): 17 s (8×8×8 k-mesh) and 18 s (5×5×5 k-mesh, spin-polarised, light settings) on 4 vCPUs (AMD EPYC).", "The learned potential PET-OMat, finite-difference Hessian to precondition DFT's relaxation (2 atoms): 7 s on 4 vCPUs (Intel Xeon).", "VASP, LAK relaxation (2 atoms, 5×5×5 k-mesh, 3 steps): 34 s on 4 vCPUs (AMD EPYC).", "VASP, LAK single point with band energies (2 atoms, 6×6×6 k-mesh, bands at 70 k-points): 40 s on 4 vCPUs (AMD EPYC).", "Together these used 7.7 vCPU-minutes."]}}